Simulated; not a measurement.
{"formula": "CaBe2P2", "space_group": "P-3m1", "property": "Seebeck coefficient against doping and temperature", "of": {"carriers": "electrons"}, "method": {"name": "Boltzmann equation at a constant relaxation time, on r²SCAN's bands with spin–orbit coupling", "program": "The DFT code and BoltzTraP2 26.3.1", "known_error": "In our tests on 18 doped crystals with gaps under 1 eV in r²SCAN, it missed 76 measured coefficients by 24 μV/K in the median, and nine in ten by under 100."}, "notes": ["BoltzTraP2 interpolated the bands from 456 k-points that symmetry leaves distinct, and misses further points near the edges by about 1 meV.", "Each mass is that of one parabolic band with as many electrons and the same conductivity or Seebeck coefficient. Those are of the electrons alone, and count the undoped crystal's own among them.", "While one sign of carrier conducts, the coefficient depends on how the relaxation time changes with energy, and not on its length. The second set of values has scattering in proportion to the density of states, which in doped crystals missed measurements by more, nearly always falling short, and sometimes had the wrong sign.", "The highest power factor is sought among the dopings of 10¹⁷ to 10²¹ per cm³ that give the coefficient the carriers' own sign, and leave the Fermi level within 0.5 eV of the gap.", "Doping only moves the Fermi level in the static crystal's bands, which is crude at 10²¹ per cm³. Phonon drag and polarons are left out, and whether the crystal can be so doped or so heated isn't calculated."], "caution": "Some of these results are doubtful; see the notes after them.", "structure": {"cell": {"a": 3.742, "c": 6.604}, "sites": [["Ca", "1a", 0, 0, 0], ["Be", "2d", "1/3", "2/3", 0.3777], ["P", "2d", "1/3", "2/3", 0.7158]], "relaxed_in": "r²SCAN", "starting_structure": "a calculated one from the Materials Project"}, "values": {"net_doping_per_cm3": [1e+18, 1e+19, 1e+20, 1e+21], "seebeck_coefficient_microvolt_per_K": {"300 K": [-611, -413, -219, -58], "600 K": [-683, -485, -288, -103], "900 K": [-586, -523, -327, -135]}, "seebeck_coefficient_with_scattering_by_density_of_states_microvolt_per_K": {"300 K": [-576, -379, -191, -53], "600 K": [-661, -463, -268, -94], "900 K": [-218, -499, -311, -125]}, "seebeck_coefficient_by_axis_microvolt_per_K": {"a": {"300 K": [-610, -412, -218, -58], "600 K": [-683, -485, -288, -103], "900 K": [-608, -523, -327, -135]}, "c": {"300 K": [-627, -429, -230, -51], "600 K": [-684, -486, -288, -99], "900 K": [-62, -512, -327, -138]}}, "conductivity_over_relaxation_time_1e18_per_ohm_m_s": {"300 K": [0.063, 0.63, 6.2, 58], "600 K": [0.06, 0.6, 6.0, 57], "900 K": [0.069, 0.58, 5.8, 55]}, "conductivity_over_relaxation_time_by_axis_1e18_per_ohm_m_s": {"a": {"300 K": [0.092, 0.92, 9.1, 85], "600 K": [0.088, 0.88, 8.8, 83], "900 K": [0.1, 0.85, 8.5, 81]}, "c": {"300 K": [0.0044, 0.044, 0.45, 4.3], "600 K": [0.0044, 0.044, 0.44, 4.1], "900 K": [0.0082, 0.043, 0.43, 4.0]}}, "undoped_seebeck_coefficient_microvolt_per_K": {"600 K": -7, "900 K": -25}, "undoped_seebeck_coefficient_with_scattering_by_density_of_states_microvolt_per_K": {"600 K": 667, "900 K": 418}, "undoped_seebeck_coefficient_by_axis_microvolt_per_K": {"a": {"600 K": -109, "900 K": -100}, "c": {"600 K": 758, "900 K": 543}}, "undoped_conductivity_over_relaxation_time_1e18_per_ohm_m_s": {"600 K": 0.00089, "900 K": 0.039}, "undoped_conductivity_over_relaxation_time_by_axis_1e18_per_ohm_m_s": {"a": {"600 K": 0.0012, "900 K": 0.051}, "c": {"600 K": 0.00032, "900 K": 0.014}}, "undoped_carriers_of_each_sign_per_cm3": {"600 K": 6900000000000000.0, "900 K": 3.2e+17}, "fermi_level_above_the_conduction_band_bottom_eV": {"300 K": [-0.12, -0.06, 0.01, 0.14], "600 K": [-0.29, -0.17, -0.05, 0.14], "900 K": [-0.47, -0.3, -0.12, 0.12]}, "conductivity_mass_in_electron_masses": {"300 K": [0.45, 0.45, 0.45, 0.48], "600 K": [0.47, 0.47, 0.47, 0.5], "900 K": [0.49, 0.49, 0.49, 0.51]}, "seebeck_mass_in_electron_masses": {"300 K": [2.5, 2.5, 2.4, 2.0], "600 K": [2.2, 2.2, 2.1, 1.9], "900 K": [2.0, 2.0, 1.9, 1.8]}, "highest_power_factor_over_relaxation_time_1e10_W_per_m_K2_s": {"300 K": 33, "600 K": 71, "900 K": 100}, "doping_at_that_power_factor_per_cm3": {"300 K": 2e+20, "600 K": 4e+20, "900 K": 7e+20}, "seebeck_coefficient_at_that_power_factor_microvolt_per_K": {"300 K": -152, "600 K": -164, "900 K": -169}, "gap_of_these_bands_eV": 0.98}, "ground_state": {"method": "r²SCAN", "program": "dft", "energy_above_hull_meV_per_atom": 0, "magnetic_order": "none"}, "notes_on_the_results": {"notes": ["The undoped crystal's own electrons and holes change the coefficient by 10 μV/K or more up to 10¹⁸ per cm³ at 900 K, and the second set's often at heavier doping and lower temperature too. Those values hang on the gap, and on giving electrons and holes the same relaxation time. r²SCAN usually makes a gap too narrow. HSE06 gives these bands a gap of 1.36 eV.", "The bands have a gap of 0.98 eV, against a gap of 1.00 eV without spin–orbit coupling.", "Within 0.3 eV of their bottom, the conduction bands have minima at M (3 valleys). Valleys with a barrier of under 15 meV between them count as one.", "The undoped values hang on the gap, and the coefficient above all on the assumption that electrons and holes have the same relaxation time. At 600 and 900 K the two sets disagree even in its sign, so the bands alone don't settle it. At 600 K they hold only for a perfect crystal, since a real one's defects can outnumber so few carriers. At 600 K the coefficient can be tens of μV/K off, since the sums count no state over 18 kT from the Fermi level. At 300 K the gap is too wide for the sums to give them.", "The values without an axis are for grains of all orientations side by side. It can conduct under 5% as well along c as it does at best, so the coefficient there is of little use, and a few carriers of the other sign can set it.", "The remaining notes are on the crystal's structure and ground state.", "At its size, the gap in r²SCAN is typically 20 to 40% too narrow, by our tests, and can be under half the real one."]}, "run_times": {"this_property": ["r²SCAN+SOC single point with band energies (5 atoms, 144 k-points, bands at 69 k-points): 19 s on 4 vCPUs (Intel Xeon).", "r²SCAN+SOC single point with band energies, 2 runs (5 atoms, 144 k-points): 10 s (bands at 172 k-points) and 12 s (bands at 255 k-points) on 16 vCPUs (Intel Xeon).", "BoltzTraP2, band interpolation and Boltzmann transport (5 atoms, 5 bands, 456 irreducible k-points): 10 s on 4 vCPUs (AMD EPYC).", "BoltzTraP2, band interpolation and search for valleys (5 atoms, 5 bands, 456 irreducible k-points): 7 s on 4 vCPUs (AMD EPYC).", "Together these used 8.3 vCPU-minutes."]}}